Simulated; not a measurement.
{"formula": "WO2(SeO3)", "space_group": "Cc", "property": "band gap", "method": {"name": "HSE06, without phonons or spin–orbit coupling, but for the values that name the coupling", "program": "dft", "known_error": "In our tests on 25 oxides of early transition metals to which it gave 2 to 4 eV, HSE06 missed the measured gap, mostly an edge of absorption, by 0.4 eV on average, and was usually too wide."}, "notes": ["The change that spin–orbit coupling makes to the gap is from HSE06 made self-consistent with it.", "Coordinates of k are in the reciprocal axes of the conventional cell."], "structure": {"cell": {"a": 8.623, "b": 6.612, "c": 7.29, "beta": 110}, "sites": [["W", "4a", 0, 0.0064, 0], ["Se", "4a", 0.0294, 0.4428, 0.2886], ["O", "4a", 0.0097, 0.2861, 0.087], ["O", "4a", 0.2076, 0.0254, 0.577], ["O", "4a", 0.229, 0.4341, 0.4119], ["O", "4a", 0.4479, 0.2241, 0.9196], ["O", "4a", 0.4664, 0.4268, 0.2411]], "relaxed_in": "r²SCAN", "starting_structure": "a calculated one from the Alexandria database"}, "values": {"band_gap_eV": 3.68, "gap_type": "indirect", "valence_top_at": "zone-boundary point k = (0.5, 0.5, 0)", "conduction_bottom_at": "zone-boundary point k = (1, 0, 0)", "least_direct_gap_eV": 3.71, "least_direct_gap_at": "zone-boundary point k = (0.5, 0.5, 0)", "band_gap_with_spin_orbit_eV": 3.66, "gap_type_with_spin_orbit": "indirect, but nearly direct", "least_direct_gap_with_spin_orbit_eV": 3.68}, "ground_state": {"method": "r²SCAN", "program": "dft", "energy_above_hull_meV_per_atom": 45, "band_gap_eV": 2.78, "band_gap_with_spin_orbit_eV": 2.75, "magnetic_order": "none"}, "run_times": {"this_property": ["HSE06 single point with band energies, 2 runs (14 atoms): 15 s (18 k-points, bands at 3 k-points) and 33 s (48 k-points, bands at 5 k-points) on 16 vCPUs.", "HSE06+SOC single point with band energies (14 atoms, 18 k-points, bands at 3 k-points): 2.4 min on 16 vCPUs (Intel Xeon).", "Together these used 52 vCPU-minutes."]}}